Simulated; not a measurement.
{"formula": "Tl5SbSe6", "space_group": "C2/m", "property": "electric field gradients and quadrupole couplings", "method": {"name": "r²SCAN+rVV10", "program": "dft", "known_error": "In our tests on 74 crystals, 83 quadrupole couplings of various elements lay typically 10% from the measured ones, and within 25% four times in five, though small ones can be far off."}, "notes": ["The gradients are for atoms at rest. Vzz is the tensor's principal value of largest size. A coupling is the size of eQVzz/h, for the isotope's tabulated quadrupole moment Q (Stone, IAEA, INDC(NDS)-0833, 2021). A site's number counts its element's sites in the structure's order.", "Spin–orbit coupling is left out, which can move the gradients at and beside Tl and Sb. In our tests it moved some heavy elements' by next to nothing, and Bi's in Bi₂Se₃ by over half.", "We haven't compared a gradient at Tl1, Tl2 and Tl3 with measurement, so the known error doesn't cover it."], "caution": "Some of these results are doubtful; see the notes after them.", "structure": {"cell": {"a": 7.19, "b": 12.465, "c": 7.76, "beta": 108.12}, "sites": [["Tl", "2a", 0, 0, 0], ["Tl", "4g", 0, 0.3327, 0], ["Tl", "4h", 0, 0.1664, 0.5], ["Sb", "2d", 0, 0.5, 0.5], ["Se", "4i", 0.2423, 0, 0.7194], ["Se", "8j", 0.2386, 0.3343, 0.7191]], "relaxed_in": "r²SCAN+rVV10", "starting_structure": "a calculated one from the Alexandria database"}, "values": {"sites": {"Tl1": {"Vzz_1e21_V_per_m2": -7.44, "asymmetry": 0.14}, "Tl2": {"Vzz_1e21_V_per_m2": -7.18, "asymmetry": 0.2}, "Tl3": {"Vzz_1e21_V_per_m2": 2.31, "asymmetry": 0.15}, "Sb": {"Vzz_1e21_V_per_m2": 1.53, "asymmetry": 0.03, "Vzz_axis": "at 51° to its shortest bond (to Se)", "isotope": "121Sb", "quadrupole_coupling_size_MHz": 20.1, "highest_NQR_line_MHz": 6.04}, "Se1": {"Vzz_1e21_V_per_m2": -0.93, "asymmetry": 0.99}, "Se2": {"Vzz_1e21_V_per_m2": null}}}, "ground_state": {"method": "r²SCAN+rVV10", "program": "dft", "energy_above_hull_meV_per_atom": 30, "magnetic_order": "none"}, "notes_on_the_results": {"notes": ["In 10²¹ V/m², Vzz comes out as +1.35 (asymmetry 0.29) at Se2. That isn't given as a value, since it changes much with the k-points.", "At Sb, a coarser mesh of k-points changes the gradient by 7%.", "By Löwdin's projections, Sb's p orbital along the axis of Vzz holds 0.80 electrons, and the two across it 0.81 each on average. These counts move charge from anions to cations, so they compare only between sites with like neighbours, and to about 0.03 electron. In our tests an imbalance of under 0.2 electron followed the gradient poorly.", "At Tl1, Tl2, Tl3 and Se1, a coarser mesh of k-points may change the gradient by up to a quarter, or by 0.04 × 10²¹ V/m² where it is small.", "Where the asymmetry is near 1, Vzz's sign and axis say little."]}, "run_times": {"this_property": ["r²SCAN+rVV10 single point with electric field gradients, 2 runs (12 atoms): 29 s (294 k-points) and 40 s (648 k-points) on 16 vCPUs (Intel Xeon).", "r²SCAN+rVV10 single point (12 atoms, 294 k-points): 35 s on 16 vCPUs (Intel Xeon).", "Together these used 28 vCPU-minutes."]}}